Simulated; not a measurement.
{"formula": "Ba3CeSn2O9", "space_group": "P-3m1", "property": "relaxed structure and formation energy", "method": {"name": "r²SCAN", "program": "dft", "known_error": "On oxides and halides in our tests, it missed measured formation enthalpies by 0.07 eV per atom and volumes by 1% on average. Its competing phases and elements may have used any of our builds. Put on one zero, their energies agreed within 0.13 meV per atom in nine of ten, but about one magnetic run in fifty ended in another state."}, "notes": ["A learned potential took the relaxation's first steps, and DFT finished it. No distortion of lower symmetry was looked for, except any that an order of spins or orbitals brings, so the crystal may be unstable against one.", "The values with spin–orbit coupling rest on a further run, with no atom moved. All the others leave it out.", "The hull is built from a list of measured and predicted phases of these elements, in the same method. Most of those were relaxed by a learned potential and then loosely by DFT, which in a few left the potential's cell as it was.", "A label such as Ba1 counts that element's sites, in the structure's order.", "The formation energy is relative to bcc Ba, fcc Ce, grey Sn and O₂ molecules.", "Our list of phases has no other structure of this formula, so none was compared.", "The gap in r²SCAN is typically 20 to 30% too narrow, by our tests."], "structure": {"cell": {"a": 5.977, "c": 7.363}, "sites": [["Ba", "1a", 0, 0, 0], ["Ba", "2d", "1/3", "2/3", 0.3253], ["Ce", "1b", 0, 0, 0.5], ["Sn", "2d", "1/3", "2/3", 0.8406], ["O", "3e", 0.5, 0, 0], ["O", "6i", 0.1724, 0.8276, 0.6777]], "relaxed_in": "r²SCAN", "before_relaxation": {"source": "a calculated one from the Alexandria database", "space_group": "P-3m1", "cell": {"a": 6.046, "c": 7.445}, "sites": [["Ba", "1a", 0, 0, 0], ["Ba", "2d", "1/3", "2/3", 0.3241], ["Ce", "1b", 0, 0, 0.5], ["Sn", "2d", "1/3", "2/3", 0.8389], ["O", "3e", 0.5, 0, 0], ["O", "6i", 0.1716, 0.8284, 0.6764]]}}, "values": {"formation_energy_eV_per_atom": -2.797, "energy_above_hull_meV_per_atom": 1, "cohesive_energy_eV_per_atom": 5.61, "band_gap_eV": 2.59, "gap_is_direct": true, "least_direct_gap_eV": 2.59, "density_g_per_cm3": 6.81, "volume_Å3_per_atom": 15.18, "magnetic_order": "none", "formation_energy_with_spin_orbit_eV_per_atom": -2.795, "band_gap_with_spin_orbit_eV": 2.53, "least_direct_gap_with_spin_orbit_eV": 2.53, "dimensions_of_bonding": 3, "is_polar": false, "nearest_neighbours_Å": {"Sn–O": 2.05, "Ce–O": 2.21, "Ba–O": 2.95}, "neighbours": {"Ba1": "12 O (6 at 2.97 and 6 at 2.99 Å) [BaO₁₂ cuboctahedron]", "Ba2": "12 O (3 at 2.95, 6 at 2.99 and 3 at 3.08 Å) [BaO₁₂ cuboctahedron]", "Ce": "6 O at 2.21 Å [CeO₆ octahedron]", "Sn": "6 O (3 at 2.05 and 3 at 2.09 Å) [SnO₆ octahedron]", "O1": "2 Sn at 2.09 Å (180° apart) and 4 Ba (2 at 2.95 and 2 at 2.99 Å)", "O2": "1 Sn at 2.05 Å, 1 Ce at 2.21 Å and 4 Ba (1 at 2.97, 2 at 2.99 and 1 at 3.08 Å)"}, "shortest_distances_of_other_pairs_Å": {"Ba–Sn": 3.57, "Ba–Ce": 3.68}, "lowest_mixture_of_other_formulas": [{"formula": "Ba2CeSnO6", "space_group": "Fm-3m", "share_of_atoms": 0.667, "formation_energy_eV_per_atom": -2.966, "structure_is_from": "the Materials Project"}, {"formula": "BaSnO3", "space_group": "Pm-3m", "share_of_atoms": 0.333, "formation_energy_eV_per_atom": -2.463, "structure_is_from": "the Materials Project"}], "energy_above_that_mixture_meV_per_atom": 1}, "notes_on_the_results": {"notes": ["Through its 12 O, Ba1 shares faces with 6 Ba, 2 Ce and 6 Sn, and corners with 12 Ba. Through its 12 O, Ba2 shares faces with 6 Ba, 3 Ce and 5 Sn, and corners with 12 Ba. Through its 6 O, Ce shares faces with 8 Ba, and corners with 6 Sn. Through its 6 O, Sn shares faces with 8 Ba, and corners with 3 Ce and 3 Sn (Sn–O–Sn 180°).", "No moments survive from a start with parallel spins.", "The band gap is direct, at A. The conduction bands are as low at L, to within 0.01 eV."]}, "run_times": {"relaxation_and_ground_state": ["The learned potential PET-MAD, first guess at the structure, which DFT may not use (15 atoms): 10 s on 4 vCPUs (Intel Xeon).", "r²SCAN single point, 3 runs (15 atoms): from 7 s (36 k-points) to 14 s (240 k-points) on 4 vCPUs (AMD EPYC), summing to 31 s.", "r²SCAN relaxation (15 atoms, 48 k-points, 5 steps): 11 s on 4 vCPUs (AMD EPYC).", "r²SCAN single point with band energies, 2 runs (15 atoms, 48 k-points): 6 s (bands at 9 k-points) and 11 s (bands at 40 k-points) on 4 vCPUs (AMD EPYC).", "r²SCAN+SOC single point with band energies (15 atoms, 36 k-points, bands at 8 k-points): 9 s on 16 vCPUs (AMD EPYC).", "Together these used 7.0 vCPU-minutes."]}}